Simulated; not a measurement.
{"formula": "Cr2P2O7", "space_group": "C2/c", "property": "Bader charges", "method": {"name": "r²SCAN+U (U = 1 eV on Cr), with Bader's analysis of the density", "program": "our DFT code", "known_error": "In our tests on over 100 crystals, our DFT code's and VASP's mean charges of an element differed by 0.01 e in the median, and by about 0.3 e at most, in perchlorates, where our DFT code's match a calculation with all the electrons."}, "notes": ["Sites are numbered by element in the order of the structure's list, and are given only where an element's atoms differ by 0.05 e or more.", "A Bader charge is not an oxidation state: in a salt it's usually smaller, and in an alloy it also counts how the atoms share the space.", "Our own script averages the atoms' charges, and gives any maximum of the density on a bond between two like atoms of a non-metal or metalloid to those atoms.", "The remaining notes are on the crystal's structure and ground state.", "In our tests on oxides, the gap in r²SCAN with a U missed measured ones by 0.5 eV on average, and was about as often too wide as too narrow.", "r²SCAN+U can choose the wrong magnetic order, or give one to a crystal that really has none."], "values": {"mean_charges_e": {"Cr": 1.56, "P": 3.89, "O": -1.56}, "charges_of_unlike_sites_e": {"O1": -1.62, "O2": -1.53, "O3": -1.55, "O4": -1.55, "O5": -1.55, "O6": -1.55, "O7": -1.53, "O8": -1.63, "O9": -1.54, "O10": -1.56, "O11": -1.54}, "mean_basin_volumes_Å3": {"Cr": 11.8, "P": 2.8, "O": 14.6}}, "structure": {"cell": {"a": 20.248, "b": 8.368, "c": 9.34, "beta": 96.26}, "sites": [["Cr", "8f", 0.0105, 0.1873, 0.0232], ["Cr", "8f", 0.1638, 0.3149, 0.1597], ["Cr", "8f", 0.179, 0.3124, 0.6902], ["P", "8f", 0.0625, 0.4813, 0.8526], ["P", "8f", 0.1064, 0.0133, 0.3238], ["P", "8f", 0.2327, 0.0172, 0.5314], ["O", "4e", 0, 0.5869, 0.25], ["O", "8f", 0.0445, 0.0017, 0.406], ["O", "8f", 0.0474, 0.3573, 0.4097], ["O", "8f", 0.0755, 0.3522, 0.9664], ["O", "8f", 0.0987, 0.1468, 0.2135], ["O", "8f", 0.1236, 0.1447, 0.764], ["O", "8f", 0.1204, 0.4913, 0.7582], ["O", "8f", 0.1638, 0.0697, 0.445], ["O", "8f", 0.2163, 0.4964, 0.5789], ["O", "8f", 0.2267, 0.1408, 0.1068], ["O", "8f", 0.248, 0.1563, 0.6337]], "relaxed_in": "r²SCAN+U (U = 1 eV on Cr)", "starting_structure": "a measured one from the Crystallography Open Database"}, "ground_state": {"method": "r²SCAN+U", "program": "our DFT code", "energy_above_hull_meV_per_atom": 39, "magnetic_order": "antiferromagnetic"}, "run_times": {"this_property": ["Our DFT code, r²SCAN+U single point with Bader charges (66 atoms, 50 k-points, spin-polarised): 4.8 min on 16 vCPUs (AMD EPYC)."]}}